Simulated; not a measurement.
{"formula": "Hf3Ge", "space_group": "P4_2/n", "property": "vacancy", "of": {"defect": "Hf vacancy", "site": ["Hf", "8g", 0.1096, 0.2224, 0.0284], "charge": 0}, "method": {"name": "r²SCAN supercell, relaxed in a fixed cell", "program": "dft", "known_error": "In 25 pure metals the vacancy's energy was 0.3 eV from the measured one on average and up to 1.1 eV off; no alloy or metallic compound was checked, and of magnetic compounds only two oxides, whose O vacancies were 0.3 and 0.9 eV too high."}, "notes": ["It is in a supercell of 64 atoms that repeats every 10.8 Å.", "Its cell was run without spin, so no moment was looked for.", "An element's sites are numbered in the order in which the structure lists them.", "The values leave out spin–orbit coupling."], "caution": "Some of these results are doubtful; see the notes after them.", "structure": {"origin_choice": 2, "cell": {"a": 10.936, "c": 5.417}, "sites": [["Hf", "8g", 0.034, 0.5686, 0.2446], ["Hf", "8g", 0.1096, 0.2224, 0.0284], ["Hf", "8g", 0.1428, 0.6677, 0.7242], ["Ge", "8g", 0.0463, 0.2087, 0.5359]], "relaxed_in": "r²SCAN", "starting_structure": "a calculated one from the Materials Project"}, "values": {"formation_energy_with_its_atom_put_in_its_element_eV": 2.78, "the_same_with_no_atom_moved_eV": 3.09, "element_as": "hcp Hf (space group P6_3/mmc)", "change_of_net_moment_muB": null}, "ground_state": {"method": "r²SCAN", "program": "dft", "energy_above_hull_meV_per_atom": 19, "magnetic_order": "none"}, "notes_on_the_results": {"notes": ["Of the sites that DFT relaxed, the cheapest is Hf2.", "Relaxing moves the nearest atoms: 4 Ge by between 0.08 Å inwards and 0.02 Å outwards; 7 Hf by between 0.13 Å inwards and 0.13 Å outwards.", "A learned potential (PET-OMat) gave DFT its first guesses, and found no other low minimum by pushing the atoms around this vacancy. Also relaxed: Hf1, 0.11 eV higher (its largest move is Hf's 0.19 Å); Hf3 from its first guess, 0.64 eV higher (its largest move is Hf's 0.22 Å); Hf3 from a pushed guess, 1.35 eV higher (its largest move is Ge's 2.50 Å and its shortest new contact is Ge–Hf at 2.84 Å). Part of that comparison is only on the relaxation's coarser k-points.", "The crystal lies above a mixture that has elemental Hf, so Hf's chemical potential in it may be above the element's, which would raise the energy by as much."]}, "run_times": {"this_property": ["The learned potential PET-OMat, relaxations of a supercell with a vacancy (63 atoms, 3 defect positions): 31 s on 16 vCPUs (AMD EPYC).", "r²SCAN relaxation in a fixed cell, 5 runs (3×3×3 k-mesh): from 5.0 min (63 atoms, 4 steps) to 7.0 min (63 atoms, 7 steps) on 16 vCPUs (AMD EPYC), summing to 28 min.", "r²SCAN single point, 2 runs (32 atoms): 69 s (54 k-points) and 3.6 min (216 k-points) on 4 vCPUs (Intel Xeon).", "r²SCAN single point, 5 runs (63 atoms): from 2.7 min (3×3×3 k-mesh) to 8.9 min (108 k-points) on 16 vCPUs (AMD EPYC), summing to 26 min.", "Together these used 15 vCPU-hours.", "Its runs, timed or not, include those on the perfect crystal, but not any shared ones behind its element's energy."]}}